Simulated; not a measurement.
{"formula": "Pb2ZrTiO6", "space_group": "R3m", "property": "point defect", "of": {"defect": "Co on Ti's site"}, "method": {"name": "DD-RSH-CAM supercell at one k-point, with the atoms relaxed from where r²SCAN left them after a search in PBEsol, and corrected for its size", "program": "VASP 6.6.1, with our DFT code for the band gap and the permittivities, and pydefect 0.10.1 for the correction", "known_error": "Only four levels of V to Ni in semiconductors were checked, which were 0.5 eV from measured ones on average and up to 1.2; those tests had no relaxation in the hybrid. This method failed a later check on 3d metals on a host atom's site, though it would have passed without the cases in Ge. It missed 4 of 13 measured levels, and we allowed at most a fifth. With each missed one put at a band edge, it was off by 27% of the gap on average, and a guess of mid-gap by 28%. That leaves out 32 more, which it hadn't settled or hadn't been run for. Of the 8 in hosts other than Ge it missed 1, and was off by 19%, against that guess's 23%."}, "notes": ["Charges from +3 to −3 were calculated, in a supercell of 60 atoms whose images lie 10.0 Å apart. There, at one mean-value k-point, away from Γ, VASP relaxed 53 defect structures with PBEsol, and then, with r²SCAN, the best at each charge that the defect held. A relaxation stops, often at its first step in the second functional, once it is predicted to gain under 4 meV more in the first or 8 meV in the second, and that gain is counted. One that runs out of steps may have up to 50 meV left. The size correction (after Kumagai and Oba) uses a static permittivity of 30 to 171 by axis.", "The remaining notes are on the crystal's structure and ground state.", "In a wide-gap oxide of Ti, V, Nb, Ta, Mo or W, the gap in r²SCAN is typically 0 to 15% below the measured edge of absorption, by our tests."], "caution": "Some of these results are doubtful; see the notes after them.", "structure": {"cell": {"a": 5.735, "c": 14.245}, "sites": [["Pb", "3a", 0, 0, 0], ["Pb", "3a", 0, 0, 0.4975], ["Zr", "3a", 0, 0, 0.7296], ["Ti", "3a", 0, 0, 0.2297], ["O", "9b", 0.1667, 0.8333, 0.2936], ["O", "9b", 0.1768, 0.8232, 0.7987]], "relaxed_in": "r²SCAN", "starting_structure": "a calculated one from the Materials Project"}, "values": {"stable_charges": null, "transition_levels": null}, "ground_state": {"method": "r²SCAN", "program": "our DFT code", "energy_above_hull_meV_per_atom": 31, "magnetic_order": "none"}, "notes_on_the_results": {"notes": ["VASP then relaxed the perfect cell and seven of the defect's structures in DD-RSH-CAM, on the same lattice. The perfect cell's atoms moved by up to 0.05 Å, which gained 0.11 eV, and the defect's structures were given the same moves beforehand. The valence-band top is the perfect cell's highest level, moved by r²SCAN's step from its k-point to the true top, and the gap of 4.4 eV is DD-RSH-CAM's by our DFT code. These values leave out spin–orbit coupling, which narrows the ground state's gap by 0.04 eV. DD-RSH-CAM's share of exact exchange falls from 100% at short range to 16% at long range, which is the inverse of the crystal's electronic permittivity, and is half way between at 0.3 Å. Where a band edge is made of d levels whose shell isn't full, DD-RSH-CAM's gap can be far too wide: by 1 to 3 eV in the monoxides from MnO to NiO (Liu et al., 2020, J. Phys.: Condens. Matter 32, 015502). In our tests it is 0.7 eV too wide in TiO₂, whose shell is empty, and in LiCoO₂, whose cobalt has no moment, it is 6.5 eV where HSE06 gives 4.2.", "With r²SCAN, VASP also ran the states that are stable or nearly so in a larger supercell, of 130 atoms whose images lie 12.8 Å apart, but at a charge of +2, a carrier that was held in the first cell didn't stay localised there. So they all keep the first cell's energies, of which that state's is less sure than usual.", "Its levels in DD-RSH-CAM aren't settled, since not every run finished soundly.", "Counting from the valence-band top, the study from r²SCAN's energies, in HSE06's gap of 3.9 eV, has (+3/+2) at 0.06 eV; (+2/+1) at 0.33 eV; (+1/0) at 0.53 eV; (0/−1) at 0.88 eV; (−1/−2) at 1.99 eV. That puts (+3/+2) 3.82 eV, (+2/+1) 3.55 eV, (+1/0) 3.35 eV, (0/−1) 3.01 eV and (−1/−2) 1.90 eV below HSE06's conduction-band bottom. Not all of that study's levels are settled.", "These further numbers aren't settled. By DD-RSH-CAM's own states, at +3, −1 and −2, (+3/−2) lies 0.45 eV above the valence-band top.", "This defect has settled charges or levels only in r²SCAN, so no other functional confirms them.", "The remaining notes are on the crystal's structure and ground state.", "Another structure of this formula, one from the Materials Project in space group P4mm, lies 10 meV per atom below the crystal."]}, "run_times": {"this_property": ["Our DFT code, r²SCAN DFPT permittivity and Born charges with their ground state (10 atoms, 4×4×4 k-mesh, further k-points of its own for the field's response): 16 s on 4 vCPUs (AMD EPYC).", "Our DFT code, RPA@r²SCAN dielectric matrix at one q-point with its ground state (10 atoms, 4 k-points, 1,214 empty bands, 150 eV screening cutoff): 10 s on 16 vCPUs (AMD EPYC).", "Our DFT code, DD-RSH-CAM single point (10 atoms, 50 k-points): 21 s on 16 vCPUs (AMD EPYC).", "Our DFT code, DD-RSH-CAM's screened stand-in single point with band energies (10 atoms, 50 k-points, bands at 3 k-points): 44 s on 16 vCPUs (AMD EPYC).", "Our DFT code, r²SCAN single point (10 atoms, 4×4×4 k-mesh): 6 s on 4 vCPUs (AMD EPYC).", "Our DFT code, HSE06 single point with band energies (10 atoms, 50 k-points, bands at 3 k-points): 34 s on 16 vCPUs (AMD EPYC).", "Our DFT code, r²SCAN single point with band energies (10 atoms, 5×5×5 k-mesh, bands at 4 k-points): 7 s on 4 vCPUs (AMD EPYC).", "Our DFT code, r²SCAN DFPT Γ-point phonons, permittivity and Born charges with their ground state (10 atoms, 4×4×4 k-mesh, further k-points of its own for the field's response): 17 s on 16 vCPUs (AMD EPYC).", "Our DFT code, r²SCAN DFPT Γ-point phonons with their ground state (10 atoms, 320 k-points): 36 s on 16 vCPUs (AMD EPYC).", "pydefect, finite-size charge corrections, 64 runs: 1 to 4 s each on 4 vCPUs (AMD EPYC), summing to 2.6 min.", "Its runs, timed or not, include those on the perfect crystal, and the semilocal search for the defect's structures."]}}